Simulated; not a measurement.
{"title": "On bare wurtzite ZnO(10-10), one Zn atom takes 1 acac", "sort": "removal by an acid", "process": "A model of a step in thermal atomic layer etching. Materials and reagents are varied systematically, so this pair needn't be a known or workable etch.", "surface": "bare wurtzite ZnO(10-10). The reacting atom is one of the top Zn atoms, chosen for its low coordination. It starts with 3 O as neighbours.", "notation": "Each energy is that of its equation's right side less the left, so it's negative where energy is released. What isn't in square brackets is a gas. acac is acetylacetonate.", "series": [{"series": "On oxides, a metal atom takes 1 acac", "what_changes": "the surface", "here": "bare wurtzite ZnO(10-10)"}, {"series": "On bare wurtzite ZnO(10-10), one Zn atom takes 1 of an anionic ligand", "what_changes": "the ligand", "here": "acac"}, {"series": "On bare wurtzite ZnO(10-10), one Zn atom takes one acac after another", "what_changes": "their number", "here": 1}], "method": {"slab": "The slab was cut from the bulk crystal, with 4 bilayers, of which the lowest 2 are held. Its back is bare and relaxed. For this record DFT relaxed all but the 64 held atoms of the slab's 128 (Zn₆₄O₆₄), in a periodic cell of 12.23 by 12.23 Å at 116° (1.34 nm²) that is 30 Å high.", "dft": "Plane-wave PAW DFT in our DFT code, with a cutoff of 570 eV (around which the plane waves fade out), the Γ point alone, Gaussian smearing of 0.02 eV and a dipole correction. Each gas is one molecule in a box, at the same cutoff. Structures were converged on r²SCAN+rVV10's own forces, to 0.03 eV/Å unless a doubt says otherwise, by our optimiser, in which a learned potential only chooses the next point. Each energy is then a single point with a search for lower electronic states, magnetic ones included. The values in HSE06-D3(BJ), rev-vdW-DF2, RPBE and ωB97M-V are such single points on r²SCAN+rVV10's structures, and not those methods' own minima or saddles. RPBE has no dispersion term, so can put a state that dispersion binds, as it does a large adsorbed molecule, far too high.", "search": "Each changed surface was searched with the potential PET-MAD-S 1.6, learned from r²SCAN without spin, with D3(BJ) added, in 432 relaxations from random starts, short hot dynamics, ligands placed anew, hops of anions and hops of protons. Only forms in which every ligand is whole and bonded to the reacting atom, and no other metal atom has moved by over 1.6 Å, were counted. Those counts include a deeper search, from new starts and with more moves of anions, for the surface with 1 acac on its Zn atom and 1 H on its O atoms. Molecules' shapes and spins were searched with the learned potential OrbMol-v2. DFT relaxed the lowest one or few of each, and its own lowest is given. A lower form may exist."}, "known_errors": ["This sort missed our check against whether acetylacetone etches oxide powders continuously, a little or not at all, which tests only an order. Over 9 cases, the energy of an atom's whole removal from one flat face in r²SCAN+rVV10 put 7 of 20 like pairs (35%) in the measured order, where the mark was 75% and chance gives 50%. So these energies alone don't tell which oxides an acid etches. No other acid was tested. Split afterwards, 4 of 6 pairs of one valence were right, but only 3 of the other 14. The likely reason is that these energies lack the entropy of the gas that is used up, and so favour a metal that takes more ligands.", "A search with twice the effort and another seed led DFT to a form of one of the changed surfaces over 0.1 eV lower in 11 of 46 repeated cases (by up to 1.33 eV). Those repeats were made without any deeper search. On halides, slabs with 1.5 to 2.1 times the atoms changed 12 cases' energies by 0.076 eV on average (2.1% of their mean size), and by at most 0.22. VASP, on the same structures and where it found the same total moments, changed 26 cases' energies by 0.035 eV on average (1.3% of their mean size), and by at most 0.18. A finer k-mesh changed 24 cases' energies by 0.007 eV on average (0.2% of their mean size), and by at most 0.08.", "With two or more ligands on the atom, one search alone can miss a far lower form. ", "Molecules and crystals passed our check of the changes between like cases, against measured or tabulated enthalpies, which include the vibrations that these energies lack. r²SCAN+rVV10's mean errors, with their shares of the enthalpies' mean size, were 0.17 eV (5%) for 19 sublimations of halides, 0.10 eV (9%) for 13 gaseous dimers and adducts, 0.31 eV (33%) for 9 gas reactions that each exchange two to four F for Cl (half of it from InF₃ alone) and 0.33 eV (35%) for 4 reactions that form gaseous acetylacetonates. In the first two groups its values mostly lie above the enthalpies. On r²SCAN+rVV10's structures the four shares were 4, 8, 50 and 52% in HSE06-D3(BJ); 11, 10, 39 and 46% in rev-vdW-DF2; 43, 42, 41 and 53% in RPBE; 4, 5, 35 and 24% in ωB97M-V.", "Energies are electronic ones, extrapolated to no smearing, with no zero-point, thermal or entropy terms and no spin–orbit coupling. They hold for this slab and coverage, and the slab's size wasn't varied for this case.", "These are differences between minima. No barrier was calculated, nor any decomposition of the ligands, and each gas is the one written molecule, though some would condense or form larger ones."], "values": [{"quantity": "energy to take up the last ligand from its acid", "definition": "[the starting surface] + Hacac → [the surface with 1 acac on its Zn atom and 1 H on its O atoms]", "eV": {"r²SCAN+rVV10": -2.41, "HSE06-D3(BJ)": -2.34, "rev-vdW-DF2": -2.06, "RPBE": -1.08, "ωB97M-V": -2.51}, "agreement": "The 4 methods with dispersion agree on the sign, and span 0.45 eV, or 19% of r²SCAN+rVV10's value. RPBE, without dispersion, has the same sign as r²SCAN+rVV10."}], "states": {"about": "All of these are r²SCAN+rVV10's, unless a key names another method. An atom's number is its place in the cell, and a bonded neighbour is any atom within about 1.3 times the sum of the covalent radii. A slab's gap and edges are those of the whole thin slab at its k-points, surface states and underside included, so they aren't the material's own. The dipole is the whole cell's, and is positive where its positive end is on top. Numbers differ from state to state. Positions are those of the reacting atom, its ligands and their bonded neighbours, or of the atoms around a vacancy, with the vacuum along +z.", "each": [{"state": "the starting surface", "formula": "Zn₆₄O₆₄", "bonded_neighbours_Å": {"Zn115": "O123 1.84, O107 1.91, O110 1.91"}, "bonds_that_tie_it_to_the_surface_Å": {"Zn115": [1.84, 1.91, 1.91]}, "bader_charges_e": {"Zn115": 1.25}, "gap_eV": {"r²SCAN+rVV10": 1.26, "HSE06-D3(BJ)": 2.55}, "band_edges_from_the_vacuum_eV": {"r²SCAN+rVV10": {"highest_filled": -5.91, "lowest_empty": -4.65}, "HSE06-D3(BJ)": {"highest_filled": -6.72, "lowest_empty": -4.17}}, "dipole_e_Å": -0.02, "positions_Å": "O107 -3.77 9.94 14.35; O110 -5.47 7.20 14.35; Zn115 -3.92 8.13 14.97; O123 -2.39 7.18 15.32"}, {"state": "the surface with 1 acac on its Zn atom and 1 H on its O atoms", "formula": "Zn₆₄C₅H₈O₆₆", "other_starts_relaxed_by_dft_lie_higher_by_eV": [0.0, 0.04, 0.04], "bonded_neighbours_Å": {"Zn115": "O123 1.89, O110 1.97, O107 1.99, O135 2.10", "H143": "O126 0.96"}, "bonds_that_tie_it_to_the_surface_Å": {"Zn115": [1.89, 1.97, 1.99]}, "ligands'_bonds_to_metal_atoms_Å": ["acac: O129–Zn118 2.00, O135–Zn115 2.10, O135–Zn118 2.18"], "rise_from_its_starting_place_Å": 0.34, "bader_charges_e": {"Zn115": 1.31, "O129": -1.25, "O135": -1.25, "sum over the ligands": -0.71}, "gap_eV": {"r²SCAN+rVV10": 1.28, "HSE06-D3(BJ)": 2.58}, "band_edges_from_the_vacuum_eV": {"r²SCAN+rVV10": {"highest_filled": -5.24, "lowest_empty": -3.96}, "HSE06-D3(BJ)": {"highest_filled": -6.08, "lowest_empty": -3.5}}, "dipole_e_Å": 0.49, "positions_Å": "O107 -3.79 9.84 14.47; O110 -5.49 7.16 14.25; Zn115 -4.09 8.06 15.31; Zn118 -5.90 5.61 15.37; O123 -2.42 7.17 15.34; O126 -4.15 4.48 15.28; O129 -6.74 4.71 16.94; C130 -7.32 5.37 17.88; C131 -8.51 4.70 18.48; C132 -6.92 6.64 18.33; C133 -5.92 7.44 17.79; C134 -5.72 8.84 18.28; O135 -5.15 7.06 16.83; H136 -8.25 3.68 18.78; H137 -9.28 4.62 17.70; H138 -8.92 5.24 19.33; H139 -7.51 7.07 19.13; H140 -6.06 9.51 17.48; H141 -4.66 9.02 18.45; H142 -6.28 9.05 19.18; H143 -3.94 4.36 16.22"}, {"state": "Hacac", "formula": "C₅H₈O₂", "bonded_neighbours_Å": {"H1": "O8 1.03"}, "bader_charges_e": {"H1": 0.65, "O8": -1.2}}]}, "run_times": ["r²SCAN+rVV10 relaxation in our DFT code, with the learned potential PET-MAD choosing the steps, 5 runs (128 to 143 atoms): 30 to 67 s each on 16 vCPUs (AMD EPYC).", "r²SCAN+rVV10 single point in our DFT code, with a search for lower electronic states, 5 runs (128 to 143 atoms): 71 to 79 s each on 16 vCPUs (AMD EPYC).", "search for low forms with the learned potential PET-MAD and D3(BJ), 3 runs (129 to 143 atoms): 1,166 to 3,302 s each on 16 vCPUs (AMD EPYC, Intel Xeon).", "search for low forms with the learned potential PET-MAD and D3(BJ), 2 runs (128 to 129 atoms): 1,570 to 2,413 s each on 32 vCPUs (AMD EPYC).", "rev-vdW-DF2 single point in our DFT code, with a search for lower electronic states, 2 runs (128 to 143 atoms): 40 to 51 s each on 16 vCPUs (AMD EPYC).", "RPBE single point in our DFT code, with a search for lower electronic states, 2 runs (128 to 143 atoms): 31 to 40 s each on 16 vCPUs (AMD EPYC).", "HSE06-D3(BJ) single point in our DFT code, with a search for lower electronic states, 2 runs (128 to 143 atoms): 13 to 24 s each on one H200.", "ωB97M-V single point in our DFT code, with a search for lower electronic states (128 atoms): 30 s on one H100.", "ωB97M-V single point in our DFT code, with a search for lower electronic states (143 atoms): 35 s on one H200.", "search for a molecule's low forms with the learned potential OrbMol-v2 (15 atoms): 105 s on 8 vCPUs (AMD EPYC).", "r²SCAN+rVV10 relaxation of a molecule in our DFT code, with the learned potential OrbMol-v2 choosing the steps (15 atoms): 28 s on 16 vCPUs (AMD EPYC).", "r²SCAN+rVV10 single point of a molecule in our DFT code, with a search for lower electronic states (15 atoms): 48 s on 8 vCPUs (AMD EPYC).", "rev-vdW-DF2 single point of a molecule in our DFT code, with a search for lower electronic states (15 atoms): 30 s on 8 vCPUs (AMD EPYC).", "RPBE single point of a molecule in our DFT code, with a search for lower electronic states (15 atoms): 18 s on 8 vCPUs (AMD EPYC).", "HSE06-D3(BJ) single point of a molecule in our DFT code, with a search for lower electronic states (15 atoms): 13 s on one H200.", "ωB97M-V single point of a molecule in our DFT code, with a search for lower electronic states (15 atoms): 21 s on one H200."]}